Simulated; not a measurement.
{"formula": "In4Br7", "space_group": "R-3m", "property": "spin–orbit splittings at the band edges", "method": {"name": "r²SCAN with spin–orbit coupling", "program": "dft", "known_error": "In our tests on 11 semiconductors with no atom heavier than tellurium, r²SCAN's split-off energies were typically 5% under the measured ones (in Carrier and Wei, arXiv:cond-mat/0403409), while its gaps are usually too narrow, and its spin splittings have had only one test against measurement (Sakano et al., arXiv:1205.3005)."}, "notes": ["The bands, and so the gap, were made self-consistent with spin–orbit coupling, with no atom moved.", "The crystal has an inversion, which with time reversal keeps every level twofold, so no band's spins are split.", "Coordinates of k are in the reciprocal axes of the conventional cell.", "The remaining notes are on the crystal's structure and ground state.", "A real form can lie above another if it is made at high pressure or temperature. DFT can also misrank two forms, as r²SCAN puts rutile above anatase, and hcp Co above bcc.", "The gap of a halide in r²SCAN+rVV10 is typically 25 to 35% too narrow, by our tests."], "structure": {"cell": {"a": 7.524, "c": 46.01}, "sites": [["In", "3a", 0, 0, 0], ["In", "3b", 0, 0, 0.5], ["In", "6c", 0, 0, 0.0839], ["In", "6c", 0, 0, 0.2091], ["In", "6c", 0, 0, 0.3514], ["Br", "6c", 0, 0, 0.1544], ["Br", "18h", 0.1532, 0.8468, 0.4386], ["Br", "18h", 0.168, 0.832, 0.9664]], "relaxed_in": "r²SCAN+rVV10", "starting_structure": "a measured one from the Crystallography Open Database"}, "values": {"r²SCAN_gap_without_the_coupling_eV": 2.49, "r²SCAN_gap_with_the_coupling_eV": 2.47, "valence_top_at": "near k = (0, 0.37, 0.75)", "conduction_bottom_at": "zone-boundary point k = (0, 0, 1.5)", "valence_spin_splitting_meV": 0, "valence_spin_splitting_coefficient_α_eV_Å": 0, "conduction_spin_splitting_meV": 0, "conduction_spin_splitting_coefficient_α_eV_Å": 0}, "ground_state": {"method": "r²SCAN+rVV10", "program": "dft", "energy_above_hull_meV_per_atom": 35, "magnetic_order": "none"}, "notes_on_the_results": {"notes": ["Without the coupling, neither edge is a threefold level that lies clear of the other bands, so no split-off energy is given.", "The remaining notes are on the crystal's structure and ground state.", "Another structure of this formula, one from the Materials Project in space group C2/c, lies 7 meV per atom below the crystal."]}, "run_times": {"this_property": ["r²SCAN single point, 2 runs (22 atoms): 12 s (16 k-points) and 20 s (50 k-points) on 4 vCPUs (AMD EPYC).", "r²SCAN single point with band energies, 3 runs (22 atoms, 16 k-points): from 7 s (bands at 12 k-points) to 11 s (bands at 25 k-points) on 16 vCPUs (AMD EPYC), summing to 28 s.", "r²SCAN+SOC single point with band energies (22 atoms, 16 k-points, with a search for the band edges over many further k-points): 15 s on 16 vCPUs (AMD EPYC).", "Together these used 14 vCPU-minutes."]}}